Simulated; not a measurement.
{"formula": "Ti6IrPd", "space_group": "I4/mmm", "property": "relaxed structure and formation energy", "method": {"name": "r²SCAN", "program": "dft", "known_error": "On alloys and other crystals with few anions or none in our tests, it missed measured formation enthalpies by 0.05 eV per atom and volumes by 1.5% on average. Its competing phases and elements may have used any of our builds. Put on one zero, their energies agreed within 0.13 meV per atom in nine of ten, but about one magnetic run in fifty ended in another state."}, "notes": ["A learned potential took the relaxation's first steps, and DFT finished it. No distortion of lower symmetry was looked for, except any that an order of spins or orbitals brings, so the crystal may be unstable against one.", "The values with spin–orbit coupling rest on a further run, with no atom moved. All the others leave it out.", "The hull is built from a list of measured and predicted phases of these elements, in the same method. Most of those were relaxed by a learned potential and then loosely by DFT, which in a few left the potential's cell as it was.", "In our tests the cohesive energies of 22 transition metals missed by 0.4 eV per atom on average, and a compound carries its elements' errors in proportion.", "The states at the Fermi level are averaged over about 0.1 eV.", "A label such as Ti1 counts that element's sites, in the structure's order.", "The formation energy is relative to ω-Ti (lower in r²SCAN than its usual form), fcc Ir and fcc Pd (ferromagnetic in r²SCAN, unlike the real metal; the moments lower that metal by about 10 meV per Pd atom)."], "structure": {"cell": {"a": 4.378, "c": 13.344}, "sites": [["Ti", "4e", 0, 0, 0.2487], ["Ti", "8g", 0, 0.5, 0.1185], ["Ir", "2a", 0, 0, 0], ["Pd", "2b", 0, 0, 0.5]], "relaxed_in": "r²SCAN", "before_relaxation": {"source": "a calculated one from the Alexandria database", "space_group": "I4/mmm", "cell": {"a": 4.401, "c": 13.309}, "sites": [["Ti", "4e", 0, 0, 0.2487], ["Ti", "8g", 0, 0.5, 0.1192], ["Ir", "2a", 0, 0, 0], ["Pd", "2b", 0, 0, 0.5]]}}, "values": {"formation_energy_eV_per_atom": -0.423, "energy_above_hull_meV_per_atom": 55, "cohesive_energy_eV_per_atom": 5.34, "band_gap_eV": 0.0, "states_at_fermi_level_per_eV_per_atom": 1.02, "unenhanced_sommerfeld_coefficient_mJ_per_K2_per_mol_of_atoms": 2.41, "density_g_per_cm3": 7.61, "volume_Å3_per_atom": 15.99, "magnetic_order": "none", "list_of_orders": [{"order": "spins opposed in all of the Ti1–Ti1 pairs at 3.10 Å (0.3 μB on Ti)", "energy_meV_per_magnetic_atom": -0.5}, {"order": "no moments", "energy_meV_per_magnetic_atom": 0}], "formation_energy_with_spin_orbit_eV_per_atom": -0.421, "band_gap_with_spin_orbit_eV": 0.0, "states_at_fermi_level_with_spin_orbit_per_eV_per_atom": 1.04, "dimensions_of_bonding": 3, "is_polar": false, "nearest_neighbours_Å": {"Ti–Ir": 2.7, "Ti–Pd": 2.7, "Ti–Ti": 2.8}, "neighbours": {"Ti1": "12 Ti (4 at 2.80, 4 at 2.82 and 4 at 3.10 Å)", "Ti2": "2 Ir at 2.70 Å, 2 Pd at 2.70 Å and 9 Ti at 2.80 to 3.16 Å", "Ir": "8 Ti at 2.70 Å and 4 Pd at 3.10 Å", "Pd": "8 Ti at 2.70 Å and 4 Ir at 3.10 Å"}, "lowest_mixture_of_other_formulas": [{"formula": "Ti3Ir", "space_group": "Pm-3n", "share_of_atoms": 0.5, "formation_energy_eV_per_atom": -0.614, "structure_is_from": "the Materials Project"}, {"formula": "Ti3Pd", "space_group": "Pm-3n", "share_of_atoms": 0.5, "formation_energy_eV_per_atom": -0.342, "structure_is_from": "the Materials Project"}], "energy_above_that_mixture_meV_per_atom": 55}, "notes_on_the_results": {"notes": ["Another structure of this formula, one from OQMD in space group Pm-3, lies 54 meV per atom below the crystal. That structure has a formation energy of −0.477 eV per atom and 15.9 Å³ per atom, and is listed with 8 atoms in its primitive cell. On its own mesh of k-points, that structure's gap is zero in r²SCAN.", "This is the lowest state found from 13 collinear starts. The list's distances and energies, per magnetic atom, are from rougher runs with fewer k-points, on the structure relaxed from parallel spins. With the two compared states relaxed and with the full k-points, the lowest of them no longer lies lower. The atoms that count as magnetic here are 1/3 of the Ti."]}, "run_times": {"relaxation_and_ground_state": ["The learned potential PET-MAD, first guess at the structure, which DFT may not use (8 atoms): 15 s on 4 vCPUs (AMD EPYC).", "r²SCAN single point, 25 runs: from 9 s (8 atoms, 256 k-points, light settings) to 4.2 min (8 atoms, 800 k-points, spin-polarised) on 4 vCPUs (Intel Xeon), summing to 19 min.", "r²SCAN single point (16 atoms, 128 k-points, spin-polarised, light settings): 13 s on 16 vCPUs (AMD EPYC).", "r²SCAN relaxation (8 atoms, 288 k-points, 5 steps): 34 s on 4 vCPUs (Intel Xeon).", "r²SCAN single point with band energies (8 atoms, 400 k-points, bands at 172 k-points): 39 s on 4 vCPUs (Intel Xeon).", "r²SCAN single point with density of states (8 atoms, 147 k-points, 1,176-point k-mesh for the density of states): 33 s on 4 vCPUs (Intel Xeon).", "r²SCAN+SOC single point with density of states (8 atoms, 147 k-points, 1,176-point k-mesh for the density of states): 18 s on 16 vCPUs (Intel Xeon).", "Together these used 91 vCPU-minutes."]}}